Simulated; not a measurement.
{"formula": "BaAu2O4", "space_group": "I4_1/a", "property": "phonon spectrum", "method": {"name": "harmonic phonons by finite displacements in r²SCAN", "program": "The DFT code for the forces and phonopy 4.13 for the interpolation, with our own scripts for the force constants and sums", "known_error": "In our tests of r²SCAN on insulators without moments, the highest optical frequency at Γ, without any longitudinal shift, was typically 1.3% from the measured one (91 crystals) and the entropy at 298 K 1.2% (62), with nine in ten within about 6 and 4%, but one soft polar mode was 30% too low."}, "notes": ["The force constants are from frozen waves at 4 distinct wavevectors, on a superlattice that is at least 12 Å across.", "The LO–TO splitting is from Born charges and ε∞ found by perturbation theory with r²SCAN.", "The optical frequencies at Γ are without the shift of the longitudinal modes.", "The sums over the modes are given whether or not the crystal survives to each temperature, and leave out anharmonicity and thermal expansion.", "An instability between the calculated wavevectors could be missed, as could a weak one to a uniform strain.", "The Debye temperature is that of a Debye spectrum with the same mean frequency, and can lie far from the usual one, which rests on the sound waves.", "The dispersion's lines are in the reciprocal axes of the conventional cell, and run from Γ up to the wave that doubles the primitive cell. A point with * is interpolated, which is least sure for the lowest branches, and can make a real mode imaginary. At ζ = 0 the longitudinal modes have their shift for that direction.", "Wavevectors q are in the reciprocal axes of the conventional cell.", "The values leave out spin–orbit coupling.", "The remaining notes are on the crystal's structure and ground state.", "In our tests on compounds of Rh, Ir, Pd, Pt or Au with oxygen or a halogen, the gap in r²SCAN was typically 30 to 50% narrower than HSE06's, which may itself be too wide."], "structure": {"origin_choice": 2, "cell": {"a": 6.472, "c": 10.27}, "sites": [["Ba", "4a", 0, 0.25, 0.125], ["Au", "8d", 0, 0, 0.5], ["O", "16f", 0.1491, 0.0153, 0.3291]], "relaxed_in": "r²SCAN", "starting_structure": "a measured one from the Crystallography Open Database"}, "values": {"has_imaginary_modes": false, "highest_frequency_cm-1": 669, "optical_frequencies_at_gamma_cm-1": [88, 100, 102, 102, 108, 108, 112, 113, 117, 117, 117, 144, 190, 190, 194, 226, 226, 235, 259, 310, 310, 318, 341, 436, 448, 448, 482, 528, 540, 540, 557, 600, 606, 609, 609, 611, 611, 616, 625], "highest_longitudinal_frequency_at_gamma_cm-1": 669, "frequencies_at_zone_boundary_cm-1": {"q = (0, 0, 1)": [52, 52, 78, 78, 90, 90, 90, 90, 101, 101, 114, 114, 134, 134, 153, 153, 163, 163, 264, 264, 276, 276, 293, 293, 296, 296, 466, 466, 477, 477, 499, 499, 515, 515, 609, 609, 617, 617, 637, 637, 644, 644], "q = (1/2, 0, 1/2)": [52, 61, 61, 71, 73, 93, 97, 103, 104, 108, 114, 123, 127, 130, 135, 155, 178, 209, 218, 244, 266, 278, 292, 305, 315, 323, 450, 458, 471, 480, 498, 500, 541, 561, 602, 606, 612, 614, 616, 629, 634, 642], "q = (1/2, 1/2, 0)": [56, 56, 69, 69, 80, 80, 94, 94, 113, 113, 119, 119, 123, 123, 142, 142, 201, 201, 228, 228, 273, 273, 302, 302, 316, 316, 447, 447, 482, 482, 494, 494, 556, 556, 604, 604, 610, 610, 629, 629, 632, 632]}, "dispersion_cm-1": {"(ζ, 0, 0)": {"ζ = 0": [0, 0, 0, 88, 100, 102, 108, 108, 112, 113, 116, 117, 117, 122, 144, 189, 190, 194, 226, 226, 235, 259, 310, 318, 322, 341, 436, 448, 448, 482, 528, 540, 552, 557, 600, 606, 609, 609, 611, 616, 625, 649], "ζ = 1/2*": [46, 51, 67, 76, 83, 89, 93, 99, 106, 109, 110, 111, 124, 131, 145, 171, 175, 209, 219, 248, 255, 267, 303, 306, 319, 321, 446, 457, 464, 466, 513, 526, 538, 550, 602, 608, 613, 614, 626, 626, 630, 634], "ζ = 1": [52, 52, 78, 78, 90, 90, 90, 90, 101, 101, 114, 114, 134, 134, 153, 153, 163, 163, 264, 264, 276, 276, 293, 293, 296, 296, 466, 466, 477, 477, 499, 499, 515, 515, 609, 609, 617, 617, 637, 637, 644, 644]}, "(ζ, ζ, 0)": {"ζ = 0": [0, 0, 0, 88, 100, 102, 108, 108, 112, 113, 116, 117, 117, 122, 144, 189, 190, 194, 226, 226, 235, 259, 310, 318, 322, 341, 436, 448, 448, 482, 528, 540, 552, 557, 600, 606, 609, 609, 611, 616, 625, 649], "ζ = 1/4*": [31, 38, 66, 78, 87, 91, 92, 106, 108, 111, 116, 117, 119, 124, 143, 173, 188, 207, 220, 237, 244, 267, 305, 311, 323, 330, 441, 449, 462, 473, 516, 528, 551, 556, 601, 604, 610, 610, 619, 623, 627, 641], "ζ = 1/2": [56, 56, 69, 69, 80, 80, 94, 94, 113, 113, 119, 119, 123, 123, 142, 142, 201, 201, 228, 228, 273, 273, 302, 302, 316, 316, 447, 447, 482, 482, 494, 494, 556, 556, 604, 604, 610, 610, 629, 629, 632, 632]}, "(0, 0, ζ)": {"ζ = 0": [0, 0, 0, 96, 100, 102, 102, 108, 108, 113, 116, 117, 117, 117, 144, 189, 189, 194, 226, 226, 235, 259, 310, 310, 324, 341, 436, 448, 448, 482, 528, 540, 540, 559, 600, 609, 609, 611, 611, 616, 625, 669], "ζ = 1/2*": [32, 32, 77, 92, 92, 94, 94, 102, 102, 105, 114, 117, 118, 118, 127, 176, 176, 215, 224, 246, 246, 271, 304, 304, 313, 321, 454, 454, 459, 478, 511, 523, 523, 548, 606, 606, 608, 618, 627, 627, 633, 658], "ζ = 1": [52, 52, 78, 78, 90, 90, 90, 90, 101, 101, 114, 114, 134, 134, 153, 153, 163, 163, 264, 264, 276, 276, 293, 293, 296, 296, 466, 466, 477, 477, 499, 499, 515, 515, 609, 609, 617, 617, 637, 637, 644, 644]}}, "density_of_states": {"bin_width_cm-1": 40, "percent_of_modes": [1, 9, 19, 8, 4, 5, 6, 9, 2, 0, 0, 9, 4, 5, 0, 18, 1]}, "mean_frequency_cm-1": 313, "mean_frequency_by_element_cm-1": {"Ba": 102, "Au": 154, "O": 445}, "debye_temperature_of_the_mean_frequency_K": 600, "widest_gap_cm-1": 95, "branch_groups": [{"branches": 26, "range_cm-1": [0, 341], "kinetic_energy_percent": {"Au": 43, "O": 34, "Ba": 23}}, {"branches": 8, "range_cm-1": [436, 561], "kinetic_energy_percent": {"O": 94}}, {"branches": 8, "range_cm-1": [600, 669], "kinetic_energy_percent": {"O": 95}}], "zero_point_energy_meV_per_atom": 58.2, "vibrational_free_energy_meV_per_atom": {"50 K": 58, "100 K": 55, "200 K": 41, "298 K": 20, "600 K": -84, "1000 K": -277}, "vibrational_entropy_J_per_K_mol_atoms": {"50 K": 2.9, "100 K": 8.2, "200 K": 17.4, "298 K": 24.7, "600 K": 40.0, "1000 K": 52.3}, "isochoric_heat_capacity_J_per_K_mol_atoms": {"50 K": 5.3, "100 K": 10.3, "200 K": 16.4, "298 K": 19.9, "600 K": 23.4, "1000 K": 24.4}, "isochoric_specific_heat_at_298_K_J_per_g_K": 0.234, "mean_on_site_force_constant_N_per_m": {"Ba": 96, "Au": 454, "O": 212}, "rms_displacement_along_one_axis_at_298_K_Å": {"Ba": 0.09, "Au": 0.071, "O": 0.092}, "rms_displacement_along_one_axis_at_0_K_Å": {"Ba": 0.037, "Au": 0.029, "O": 0.056}, "rms_displacement_by_axis_at_298_K_Å": {"Ba": {"c": 0.088, "perpendicular to c": 0.091}, "Au": {"c": 0.062, "perpendicular to c": 0.076}, "O": {"c": 0.08, "perpendicular to c": 0.098}}}, "ground_state": {"method": "r²SCAN", "program": "dft", "energy_above_hull_meV_per_atom": 0, "magnetic_order": "none"}, "notes_on_the_results": {"notes": ["The zone's boundary is listed only where a wave doubles the cell. The softest mode there has 54% of its kinetic energy on Au, 31% on Ba and 16% on O, and moves the atoms mostly perpendicular to c."]}, "run_times": {"this_property": ["r²SCAN single point (14 atoms, 128 k-points): 14 s on 4 vCPUs (AMD EPYC).", "r²SCAN single point, 55 runs: from 12 s (14 atoms, 128 k-points) to 36 s (28 atoms, 64 k-points) on 16 vCPUs (AMD EPYC), summing to 23 min.", "r²SCAN DFPT permittivity and Born charges with their ground state (14 atoms, 75 k-points, further k-points of its own for the field's response): 25 s on 4 vCPUs (Intel Xeon 6975P-C).", "phonopy, phonon spectrum and thermal properties from given force constants (14 atoms): 12 s on 4 vCPUs (Intel Xeon).", "phonopy, phonon density of states from given force constants (14 atoms): 6 s on 4 vCPUs (Intel Xeon).", "phonopy, phonon dispersion from given force constants (14 atoms): 2 s on 4 vCPUs (Intel Xeon).", "Together these used 6.1 vCPU-hours."]}}